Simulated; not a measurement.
{"formula": "Ca3Ni4As4", "space_group": "Immm", "property": "electric field gradients and quadrupole couplings", "method": {"name": "r²SCAN", "program": "our DFT code", "known_error": "In our tests on 74 crystals, 83 quadrupole couplings of various elements lay typically 10% from the measured ones, and within 25% four times in five, though small ones can be far off."}, "notes": ["The gradients are for atoms at rest. Vzz is the tensor's principal value of largest size. A coupling is the size of eQVzz/h, for the isotope's tabulated quadrupole moment Q (Stone, IAEA, INDC(NDS)-0833, 2021). A site's number counts its element's sites in the structure's order."], "caution": "Some of these results are doubtful; see the notes after them.", "structure": {"cell": {"a": 4.035, "b": 4.068, "c": 23.695}, "sites": [["Ca", "2a", 0, 0, 0], ["Ca", "4j", 0.5, 0, 0.1495], ["Ni", "4i", 0, 0, 0.2495], ["Ni", "4j", 0.5, 0, 0.4018], ["As", "4i", 0, 0, 0.4442], ["As", "4j", 0.5, 0, 0.3043]], "relaxed_in": "r²SCAN", "starting_structure": "a calculated one from the Open Quantum Materials Database"}, "values": {"sites": {"Ca1": {"Vzz_1e21_V_per_m2": 1.12, "asymmetry": 0.3, "isotope": "43Ca", "quadrupole_coupling_size_MHz": 1.1, "highest_NQR_line_MHz": 0.235}, "Ca2": {"Vzz_1e21_V_per_m2": 0.51, "asymmetry": 0.71, "isotope": "43Ca", "quadrupole_coupling_size_MHz": 0.5, "highest_NQR_line_MHz": 0.101}, "Ni1": {"Vzz_1e21_V_per_m2": 0.62, "asymmetry": 0.41, "isotope": "61Ni", "quadrupole_coupling_size_MHz": 2.43, "highest_NQR_line_MHz": 1.25}, "Ni2": {"Vzz_1e21_V_per_m2": 2.44, "asymmetry": 0.93, "isotope": "61Ni", "quadrupole_coupling_size_MHz": 9.58, "highest_NQR_line_MHz": 5.43}, "As1": {"Vzz_1e21_V_per_m2": 20.5, "asymmetry": 0.26, "Vzz_axis": "along c", "isotope": "75As", "quadrupole_coupling_size_MHz": 154, "highest_NQR_line_MHz": 78.1}, "As2": {"Vzz_1e21_V_per_m2": -1.82, "asymmetry": 0.16, "Vzz_axis": "along c (towards a neighbouring Ni)", "isotope": "75As", "quadrupole_coupling_size_MHz": 13.7, "highest_NQR_line_MHz": 6.88}}}, "ground_state": {"method": "r²SCAN", "program": "our DFT code", "energy_above_hull_meV_per_atom": 1, "magnetic_order": "none"}, "notes_on_the_results": {"notes": ["By Löwdin's projections, As1's p orbital along the axis of Vzz holds 1.09 electrons, and the two across it 1.43 each on average; As2's p orbital along the axis of Vzz holds 1.33 electrons, and the two across it 1.34 each on average. These counts move charge from anions to cations, so they compare only between sites with like neighbours, and to about 0.03 electron. In our tests such counts followed large changes of a gradient, but not always those of about 10%.", "The gradient at Ni1 and Ni2 is less sure than the known error says. In our repeats of gradients over 0.3 × 10²¹ V/m² that passed our other checks, our DFT code's and VASP's sizes differed by over a quarter at 17 of 48 sites of Ni and 12 of 44 of Ir, against 4% of all others.", "At Ca1, Ca2, Ni1 and Ni2, a coarser mesh of k-points may change the gradient by up to a quarter, or by 0.04 × 10²¹ V/m² where it is small.", "Where the asymmetry is near 1, Vzz's sign and axis say little."]}, "run_times": {"this_property": ["Our DFT code, r²SCAN single point with electric field gradients, 2 runs (11 atoms): 16 s (560 k-points) and 22 s (960 k-points) on 16 vCPUs (AMD EPYC).", "Our DFT code, r²SCAN single point (11 atoms, 560 k-points): 22 s on 16 vCPUs (AMD EPYC).", "Together these used 16 vCPU-minutes."]}}